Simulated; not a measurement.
{"step": "cyclo[C(CHCH3)CHCHCHCH]* + O* → cyclo[C(CHCH2)CHCHCHCH]* + OH*", "face": "Ru(0001)", "about": "Part of a network of reactions for the thermal atomic layer deposition of Ru on itself. The slab was cut from the crystal at rev-vdW-DF2's lattice (a = 2.711, c = 4.276 Å), and is 6.4 Å thick, with its lowest 50% of atoms held. In rev-vdW-DF2's tests of this slab with Cl, CO and an adatom, a finer k-mesh than the energies' moved an energy of adsorption by up to 0.01 eV (0.5%), a wider cell (where the site was the same) by 0.01 eV (0.6%), and more held layers by 0.07 eV (3.3%), where the percentages are of those energies' mean size.", "method": "Plane-wave PAW DFT in our DFT code. rev-vdW-DF2 made the structures and vibrations, from starts that learned potentials proposed, and r²SCAN+rVV10, optB88-vdW and RPBE are single points on those structures. optB88-vdW is close kin to rev-vdW-DF2, so their agreement shows little, and RPBE has no dispersion, so it binds large fragments too weakly. A star marks what is adsorbed. Each fragment is alone in its cell on a clean face, where a film that grows is crowded and rough. Energies are electronic, with no zero-point energy unless they say so. The slab is Ru64, with its lowest 32 atoms held, in a cell of 1.02 nm² by 25 Å, with a dipole correction. Its k-mesh is 2×2 shifted for structures and 3×3 shifted for energies, which are extrapolated from a Gaussian smearing of 0.2 eV. Each energy had a search for lower electronic states. rev-vdW-DF2's also tested for a magnet, and the other methods have spin only where it found one. Wavenumbers are with the slab held still, so by the reduced mass the stretch of a bond to one of its atoms is too low, by up to about half where that atom is much the lighter. Reactants and products are each at their lowest found, and apart, from runs that aren't among those timed here. Atoms count as bonded within 1.22 times the sum of their covalent radii plus 0.1 Å, and hollows of different stacking aren't told apart.", "search": "The learned potential PET-MAD began 18 scans and 40 guesses with the bonds half made, and refined the lowest, which it also tried at 24 other places. Another learned potential climbed from 32 copies of the lowest tops. DFT tried 4 of the lowest paths, and a lower one may exist. Moves between sites and conformers are taken to be faster than the step. One calculator jumped between all these structures, which is the likely cause of any warning on its trajectory's energy.", "known_errors": ["Against 15 barriers of small molecules on Ru, Rh, Ir and NiAl, derived from measurements (three are those of functionals that match molecular beams, one of them RPBE), the mean absolute error was 0.41 eV (46% of the mean size) in rev-vdW-DF2, 0.50 (55%) in r²SCAN+rVV10, 0.35 (39%) in optB88-vdW and 0.16 (18%) in RPBE. On average rev-vdW-DF2 put the 7 from the gas 0.56 eV (77%) too low, the 5 splittings on the surface 0.29 eV (31%) too low and the 3 recombinations 0.28 eV (22%) too high. In rev-vdW-DF2, 29 differences between them of over 0.2 eV (0.87 on average) were 58% off, and 86% had the right sign. So rev-vdW-DF2 missed our pass mark (0.2 eV and 25%, with differences under 50% off and 85% right in sign). RPBE met it. Trends between faces are barely tested. No measured case had a halogen, a precursor or a large ligand, or was on Mo or a silicide.", "A random 162 steps were searched again on PET-MAD alone, about three times as hard and from another seed. In rev-vdW-DF2 its top was over 0.1 eV lower (about 14% of a typical barrier) in 24, and that much higher in 11. Only 10 of the lower ones were converged saddles that lead to the products, and those were at most 0.5 eV lower.", "As a test of the program alone, VASP made r²SCAN+rVV10 single points on the same structures for 1099 steps of smaller fragments without spin. Its barriers differed from our DFT code's by a mean 0.004 eV (0.6% of their mean size), and by at most 0.03."], "outcome": "The top is a saddle that was converged on DFT's forces, with a negative curvature along its mode. DFT relaxations from its two sides gave the structures before and after it. Those could stop at 0.05 eV/Å, so either may be a shelf and no true minimum.", "top_above_the_reactants_eV": {"rev-vdW-DF2": 1.48, "r²SCAN+rVV10": 1.58, "optB88-vdW": 1.58, "RPBE": 1.6, "range": "0.12 eV, 8% of their mean size (0.10 eV without RPBE)"}, "reaction_energy_eV": {"rev-vdW-DF2": 0.32, "r²SCAN+rVV10": 0.29, "optB88-vdW": 0.43, "RPBE": 0.49, "range": "0.20 eV, 52% of their mean size (0.14 eV without RPBE)", "signs": "agree"}, "rates": {"about": "By transition-state theory, at kT/h over the highest in free energy of the top and the two sides, with no tunnelling, diffusion or count of equivalent paths. Where two fragments meet, a constant is per site, and is to be multiplied by both coverages. The adsorbate's atoms vibrate harmonically on a rigid slab, with imaginary modes and those under 50 cm⁻¹ raised to that, which understates the entropy of what is loosely bound.", "°C": [200, 300, 400], "forward": {"rev-vdW-DF2_zero_point_change_to_the_top_eV": -0.16, "rev-vdW-DF2_prefactor_over_the_top_at_300_°C_per_s": "3.0e+12", "log10_rate_constant_per_s": {"rev-vdW-DF2": [-1.6, 0.9, 2.7], "r²SCAN+rVV10": [-2.6, 0.0, 1.9], "optB88-vdW": [-2.7, 0.0, 1.9], "RPBE": [-2.9, -0.1, 1.8], "range": [1.3, 1.0, 0.9], "range_without_RPBE": [1.1, 0.9, 0.8]}}, "backward": {"rev-vdW-DF2_zero_point_change_to_the_top_eV": -0.11, "rev-vdW-DF2_prefactor_over_the_top_at_300_°C_per_s": "3.3e+12", "log10_rate_constant_per_s": {"rev-vdW-DF2": [1.3, 3.3, 4.6], "r²SCAN+rVV10": [0.0, 2.2, 3.7], "optB88-vdW": [1.4, 3.4, 4.7], "RPBE": [1.9, 3.8, 5.1], "range": [1.9, 1.6, 1.4], "range_without_RPBE": [1.4, 1.2, 1.0]}}}, "in_rev-vdW-DF2": {"apart": {"cyclo[C(CHCH3)CHCHCHCH]*": "C to 1 Ru (×5)", "O*": "O to 3 Ru", "cyclo[C(CHCH2)CHCHCHCH]*": "C to 2 Ru; C to 1 Ru (×5)", "OH*": "O to 3 Ru"}, "along_the_path": {"before": {"eV_against_the_top_on_the_structures_mesh": -1.03, "parting_C1–H3_Å": 1.1, "forming_H3–O16_Å": 2.34, "bonded": "C to 1 Ru (×6); O to 3 Ru"}, "top": {"eV_against_the_top_on_the_structures_mesh": 0.0, "parting_C1–H3_Å": 1.43, "forming_H3–O16_Å": 1.3, "bonded": "C to 1 Ru (×7); O to 3 Ru"}, "after": {"eV_against_the_top_on_the_structures_mesh": -0.94, "parting_C1–H3_Å": 3.81, "forming_H3–O16_Å": 0.98, "bonded": "C to 1 Ru (×7); O to 2 Ru"}}, "at_the_top": {"bonds_to_the_slab_Å": {"C1–Ru(s)": [2.31], "C5–Ru(s)": [2.18], "C7–Ru(s)": [2.31], "C8–Ru(s)": [2.17], "C10–Ru(s)": [2.33], "C12–Ru(s)": [2.25], "C14–Ru(s)": [2.26], "O16–Ru(s)": [2.08, 2.09, 2.32]}, "own_bonds_Å": {"C1–C5": 1.46, "C5–C7": 1.45, "C7–C8": 1.48, "C8–C10": 1.47, "C10–C12": 1.43, "C7–C14": 1.44, "C12–C14": 1.48}, "bader_charge_e": -1.17, "bader_charges_e": {"C1": -0.23, "C5": -0.11, "C7": -0.08, "C8": -0.14, "C10": -0.12, "C12": -0.12, "C14": -0.13, "O16": -0.95}, "work_function_eV": {"clean": 5.3, "with_it": 4.28}, "d_band_centre_of_the_bonded_atoms_when_clean_eV": -1.46, "largest_move_of_a_slab_atom_Å": 0.25, "wavenumbers_cm-1": "1481i 93 116 125 240 269 279 280 325 353 395 443 463 509 575 598 607 630 732 741 755 760 783 858 874 912 945 965 970 1029 1062 1130 1175 1196 1253 1278 1304 1310 1345 1400 1424 2946 2955 3041 3057 3074 3078 3094", "structure_Å": "C1 0.00 0.00 2.51; H2 1.01 -0.14 2.92; H3 -0.09 -1.21 1.76; H4 -0.77 -0.49 3.13; C5 -0.33 1.38 2.16; H6 0.41 2.15 2.40; C7 -1.71 1.82 2.12; C8 -2.88 0.91 2.11; H9 -2.86 -0.03 2.67; C10 -4.06 1.78 2.17; H11 -5.03 1.44 2.54; C12 -3.64 3.16 2.19; H13 -4.24 3.96 2.62; C14 -2.17 3.18 2.16; H15 -1.58 4.00 2.57; O16 -0.16 -2.48 1.51; Ru(s) -0.09 0.38 0.24; Ru(s) -1.55 2.78 0.02; Ru(s) -2.91 0.40 0.01; Ru(s) -4.25 2.75 0.07; Ru(s) -0.18 -4.25 0.00; Ru(s) -1.51 -2.01 0.00; Ru(s) 1.17 -2.00 -0.02"}}, "run_times": ["a search for a fragment's poses with the learned potential PET-MAD (79 atoms): 235 s on 16 vCPUs (AMD EPYC).", "a search for a step's saddles with the learned potential PET-MAD (80 atoms): 864 s on 16 vCPUs (Intel Xeon).", "rev-vdW-DF2 search for a saddle and its ends in our DFT code, with the learned potential PET-MAD choosing the steps, 2 runs (80 atoms): 673 to 1,076 s each on 16 vCPUs (AMD EPYC, Intel Xeon).", "rev-vdW-DF2 relaxation of a slab in our DFT code (64 atoms): 29 s on 16 vCPUs (AMD EPYC).", "rev-vdW-DF2 single point on a slab in our DFT code, with a search for lower electronic states, 3 runs (64 to 80 atoms): 18 to 319 s each on 16 vCPUs (AMD EPYC).", "r²SCAN+rVV10 single point on a slab in our DFT code, with a search for lower electronic states, 2 runs (64 to 80 atoms): 115 to 142 s each on 16 vCPUs (AMD EPYC).", "optB88-vdW single point on a slab in our DFT code, with a search for lower electronic states, 2 runs (64 to 80 atoms): 35 to 70 s each on 16 vCPUs (AMD EPYC).", "RPBE single point on a slab in our DFT code, with a search for lower electronic states, 2 runs (64 to 80 atoms): 31 to 51 s each on 16 vCPUs (AMD EPYC).", "searches for saddles and their ends with a learned potential, and not DFT (80 atoms): 13 s on one shared H100.", "rev-vdW-DF2 force constants of an adsorbate by finite differences in our DFT code, 3 runs (80 atoms): 382 to 523 s each on 16 vCPUs (AMD EPYC)."]}